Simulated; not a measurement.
{"formula": "RbNa2BiCl6", "space_group": "R3", "property": "electric field gradients and quadrupole couplings", "method": {"name": "r²SCAN+rVV10", "program": "dft", "known_error": "In our tests on 74 crystals, 83 quadrupole couplings of various elements lay typically 10% from the measured ones, and within 25% four times in five, though small ones can be far off."}, "notes": ["The gradients are for atoms at rest. Vzz is the tensor's principal value of largest size. A coupling is the size of eQVzz/h, for the isotope's tabulated quadrupole moment Q (Stone, IAEA, INDC(NDS)-0833, 2021, and for Bi arXiv:2503.19488). A site's number counts its element's sites in the structure's order. The gradients are calculated with harder PAW data than usual, which can change the gradients at elements other than Bi by about a tenth.", "Spin–orbit coupling is left out, which can move the gradients at and beside Bi. In our tests it moved some heavy elements' by next to nothing, and Bi's in Bi₂Se₃ by over half.", "The remaining notes are on the crystal's structure and ground state.", "Without spin–orbit coupling, the gap in r²SCAN+rVV10 of a compound of Pb, Bi or Po can be far wider than the real one, as it is in PbTe and Bi₂Te₃.", "With spin–orbit coupling a gap in r²SCAN+rVV10 is usually too narrow, so it needn't be nearer the real one than the gap without."], "values": {"sites": {"Rb": {"Vzz_1e21_V_per_m2": 2.64, "asymmetry": 0.0, "isotope": "87Rb", "quadrupole_coupling_size_MHz": 8.53, "highest_NQR_line_MHz": 4.27}, "Na1": {"Vzz_1e21_V_per_m2": 0.161, "asymmetry": 0.0, "isotope": "23Na", "quadrupole_coupling_size_MHz": 0.404, "highest_NQR_line_MHz": 0.202}, "Na2": {"Vzz_1e21_V_per_m2": 0.062, "asymmetry": 0.0, "isotope": "23Na", "quadrupole_coupling_size_MHz": 0.156, "highest_NQR_line_MHz": 0.078}, "Bi": {"Vzz_1e21_V_per_m2": -4.1, "asymmetry": 0.0, "Vzz_axis": "along c", "isotope": "209Bi", "quadrupole_coupling_size_MHz": 41.9, "highest_NQR_line_MHz": 6.98}, "Cl1": {"Vzz_1e21_V_per_m2": 8.01, "asymmetry": 0.32, "isotope": "35Cl", "quadrupole_coupling_size_MHz": 15.8, "highest_NQR_line_MHz": 8.05}, "Cl2": {"Vzz_1e21_V_per_m2": 9.64, "asymmetry": 0.23, "isotope": "35Cl", "quadrupole_coupling_size_MHz": 19.0, "highest_NQR_line_MHz": 9.6}}}, "structure": {"cell": {"a": 7.188, "c": 19.165}, "sites": [["Rb", "3a", 0, 0, 0], ["Na", "3a", 0, 0, 0.2076], ["Na", "3a", 0, 0, 0.7266], ["Bi", "3a", 0, 0, 0.529], ["Cl", "9b", 0.0107, 0.3397, 0.7943], ["Cl", "9b", 0.1001, 0.7471, 0.2879]], "relaxed_in": "r²SCAN+rVV10", "starting_structure": "a calculated one from the Alexandria database"}, "ground_state": {"method": "r²SCAN+rVV10", "program": "dft", "energy_above_hull_meV_per_atom": 28, "magnetic_order": "none"}, "notes_on_the_results": {"notes": ["By Löwdin's projections, Bi's p orbital along the axis of Vzz holds 0.61 electrons, and the two across it 0.60 each on average. These counts move charge from anions to cations, so they compare only between sites with like neighbours, and to about 0.03 electron. In our tests an imbalance of under 0.2 electron followed the gradient poorly."]}, "run_times": {"this_property": ["r²SCAN+rVV10 single point with electric field gradients (10 atoms, 162 k-points, 800 eV cutoff): 78 s on 4 vCPUs (Intel Xeon).", "r²SCAN+rVV10 single point (10 atoms, 162 k-points): 34 s on 4 vCPUs (Intel Xeon).", "Together these used 7.5 vCPU-minutes."]}}